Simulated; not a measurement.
{"formula": "Ni2PtSi4", "space_group": "R-3m", "property": "relaxed structure and formation energy", "method": {"name": "r²SCAN", "program": "dft", "known_error": "On alloys and other crystals with few anions or none in our tests, it missed measured formation enthalpies by 0.05 eV per atom and volumes by 1.5% on average. Its competing phases and elements may have used one too. Put on one zero, their energies agreed within 0.13 meV per atom in nine of ten, but about one magnetic run in fifty ended in another state."}, "notes": ["A learned potential took the relaxation's first steps, and DFT finished it. No distortion of lower symmetry was looked for, except any that an order of spins or orbitals brings, so the crystal may be unstable against one.", "The values with spin–orbit coupling rest on a further run, with no atom moved. All the others leave it out.", "The hull is built from a list of measured and predicted phases of these elements, in the same method. Most of those were relaxed by a learned potential and then loosely by DFT, which in a few left the potential's cell as it was.", "In our tests the cohesive energies of 22 transition metals missed by 0.4 eV per atom on average, and a compound carries its elements' errors in proportion.", "The states at the Fermi level are averaged over about 0.1 eV.", "A label such as Si1 counts that element's sites, in the structure's order.", "The formation energy is relative to ferromagnetic fcc Ni, fcc Pt and diamond Si.", "Our list of phases has no other structure of this formula, so none was compared."], "values": {"formation_energy_eV_per_atom": -0.485, "energy_above_hull_meV_per_atom": 2, "cohesive_energy_eV_per_atom": 5.29, "band_gap_eV": 0.0, "states_at_fermi_level_per_eV_per_atom": 0.25, "unenhanced_sommerfeld_coefficient_mJ_per_K2_per_mol_of_atoms": 0.59, "density_g_per_cm3": 7.43, "volume_Å3_per_atom": 13.57, "magnetic_order": "none", "formation_energy_with_spin_orbit_eV_per_atom": -0.478, "band_gap_with_spin_orbit_eV": 0.0, "states_at_fermi_level_with_spin_orbit_per_eV_per_atom": 0.25, "dimensions_of_bonding": 3, "is_polar": false, "nearest_neighbours_Å": {"Ni–Si": 2.28, "Ni–Pt": 2.52}, "neighbours": {"Ni": "7 Si (3 at 2.28, 1 at 2.29 and 3 at 2.39 Å) and 1 Pt at 2.52 Å", "Pt": "2 Ni at 2.52 Å and 6 Si at 2.55 Å", "Si1": "4 Ni (3 at 2.28 and 1 at 2.29 Å) and 3 Si at 2.57 Å", "Si2": "3 Ni at 2.39 Å and 3 Pt at 2.55 Å"}, "shortest_distances_of_other_pairs_Å": {"Ni–Ni": 3.67, "Pt–Pt": 3.67}, "lowest_mixture_of_other_formulas": [{"formula": "NiPtSi2", "space_group": "P2_1/m", "share_of_atoms": 0.571, "formation_energy_eV_per_atom": -0.589, "structure_is_by_analogy": true}, {"formula": "NiSi2", "space_group": "Fm-3m", "share_of_atoms": 0.429, "formation_energy_eV_per_atom": -0.351, "structure_is_from": "the Materials Project"}], "energy_above_that_mixture_meV_per_atom": 2}, "structure": {"cell": {"a": 3.668, "c": 24.449}, "sites": [["Ni", "6c", 0, 0, 0.1029], ["Pt", "3a", 0, 0, 0], ["Si", "6c", 0, 0, 0.1964], ["Si", "6c", 0, 0, 0.3911]], "relaxed_in": "r²SCAN", "before_relaxation": {"source": "a calculated one from the Alexandria database", "space_group": "R-3m", "cell": {"a": 3.696, "c": 24.714}, "sites": [["Ni", "6c", 0, 0, 0.1027], ["Pt", "3a", 0, 0, 0], ["Si", "6c", 0, 0, 0.1962], ["Si", "6c", 0, 0, 0.3901]]}}, "notes_on_the_results": {"notes": ["The relaxed crystal is itself among the listed phases, one from Alexandria.", "No lower state came from starting with parallel spins."]}, "run_times": {"relaxation_and_ground_state": ["The learned potential PET-OMat, first guess at the structure, which DFT may not use (7 atoms): 8 s on 4 vCPUs (Intel Xeon).", "r²SCAN single point, 5 runs (7 atoms): from 4 s (100 k-points, spin-polarised) to 8 s (968 k-points) on 4 vCPUs, summing to 31 s.", "r²SCAN relaxation (7 atoms, 400 k-points, 5 steps): 14 s on 4 vCPUs (Intel Xeon Platinum 8488C).", "r²SCAN single point with band energies (7 atoms, 578 k-points, bands at 267 k-points): 16 s on 4 vCPUs (Intel Xeon 6975P-C).", "r²SCAN single point with density of states (7 atoms, 256 k-points, 2,048-point k-mesh for the density of states): 11 s on 4 vCPUs (Intel Xeon 6975P-C).", "r²SCAN+SOC single point with density of states (7 atoms, 256 k-points, 2,048-point k-mesh for the density of states): 3 s on one H100 GPU.", "Together these used 5.3 vCPU-minutes and 3 s of an H100."]}}